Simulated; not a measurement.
{"title": "Selective deposition: MoO₂Cl₂ [dichlorodioxomolybdenum] on a layer of the inhibitor SiMe₂(NMe₂)₂ [bis(dimethylamino)dimethylsilane] on amorphous Al₂O₃ with 7.2 OH per nm²", "layer": {"each_molecule_binds_by": "SiMe₂(NMe₂)₂ + H* → SiC₄H₁₂N* + C₂H₇N", "molecules_in_the_full_cell": 2, "molecules_per_nm2": 1.8, "note": "The layer is taken as given here, whether or not it would form and last at a process's temperature."}, "notation": "A star marks what is bound to the surface, and an inhibitor's group is written as its formula in square brackets.", "series": [{"series": "Selective deposition: MoO₂Cl₂ [dichlorodioxomolybdenum] on a layer of SiMe₂(NMe₂)₂ [bis(dimethylamino)dimethylsilane] on each surface", "what_changes": "the surface"}, {"series": "Selective deposition: each precursor on a layer of SiMe₂(NMe₂)₂ [bis(dimethylamino)dimethylsilane] on amorphous Al₂O₃ with 7.2 OH per nm²", "what_changes": "the precursor"}, {"series": "Selective deposition: MoO₂Cl₂ [dichlorodioxomolybdenum] on a layer of each inhibitor on amorphous Al₂O₃ with 7.2 OH per nm²", "what_changes": "the inhibitor"}], "method": {"slab": "The slab was cut from a glass that the learned potential PET-MAD-S 1.6 quenched from the melt, and that r²SCAN+rVV10 relaxed to zero stress. Its lower part is held, and carries three split water molecules. That potential placed the water, and annealed the slab, and r²SCAN+rVV10 then chose among several forms. Learned potentials proposed the layer's packing. For this record DFT relaxed all but the 52 held atoms of the slab's 145 (Al₃₆Si₂C₈H₃₆N₂O₆₁), in a periodic cell of 10.36 by 10.70 Å at 90° (1.11 nm²) that is 27.5 Å high. Those atoms and that height are the full layer's.", "dft": "Plane-wave PAW DFT, with a cutoff of 540 eV (around which the plane waves fade out), the Γ point alone, Gaussian smearing of 0.01 eV and a dipole correction. Each gas is one molecule in a box, at the same cutoff. Structures were converged on r²SCAN+rVV10's own forces, to 0.05 eV/Å, or at worst 0.1, unless a doubt says otherwise, by our optimiser, in which a learned potential only chooses the next point. Each energy is then a single point with a search for lower electronic states, magnetic ones included. The values in HSE06-D3(BJ), optB88-vdW, rev-vdW-DF2 and ωB97M-V are such single points on r²SCAN+rVV10's structures, and not those methods' own minima or saddles.", "search": "The structures were proposed by the potential PET-MAD (PET-MAD-S 1.6, learned from r²SCAN without spin), with D3(BJ) added. For binding, the whole precursor was dropped on the layer from up to 32 starts, and the lowest were briefly annealed with the layer. A reaction's own start counts as bound too, unless the potential's way in to it has a hump that would hinder it. A lower start behind such a hump is noted, or listed as a reaction if it binds by over 1.8 eV. Each search's energies count from the lowest, in DFT, of a few forms of the layer alone, among them any lower one that it had itself made. These reactions were searched, unless a note says otherwise: up to three sorts with the face itself, at the roomiest places that the layer leaves, and the likeliest of a few sorts of attack on the inhibitor. For each, the precursor was lowered into the layer from up to 32 starts, held with its bonds half made, and annealed. The lowest structures were climbed to saddles, or scanned along those bonds. Where the top was low, the precursor was also drawn back out by stages, to look for a higher point on its way in. DFT then converged the best path's top and its products, but didn't follow the path between them. A saddle has a negative curvature in DFT along the reacting bonds, and may have soft unstable motions besides. Where none was reached, the top is a structure that springs held, without the springs' energy, which can lie above or below the true saddle. Where the way in has a top too, the values are for the one whose free energy at 500 K is estimated to be higher, and each rate takes whichever is higher by its own method and temperature. A second learned potential also annealed some of the best structures, and its structure is used where DFT found that clearly lower. A lower pose or path, or another reaction altogether, may exist.", "states": "All of these are r²SCAN+rVV10's, unless a key names another method. An atom's number is its place in the cell, and a bonded neighbour is any atom within about 1.3 times the sum of the covalent radii, which at a saddle can be a mere contact. Energies count from the surface before the step, with any arriving gas far away. A slab's gap and edges are those of the whole thin slab at its k-points, surface states and underside included, so they aren't the material's own. The dipole is the whole cell's, and is positive where its positive end is on top. The room above a site is the mean distance to the inhibitors' nearest heavy atom from points 1.5, 3 and 4.5 Å above it, each counted up to 6 Å. Positions are those of the precursor and the atoms that hold it, with the vacuum along +z.", "rates": "Rates are by transition-state theory, from each named method's energies on r²SCAN+rVV10's structures, with a value for each temperature. The spread is the range of the methods' logarithms. rev-vdW-DF2 and optB88-vdW are close kin, so their agreement shows little. Gases are ideal, with their translation, rigid rotation, symmetry number and spin. Calculated vibrations are r²SCAN+rVV10's harmonic ones, of the whole molecule and of the surface's light atoms that it engages. A small imaginary one counts as real, and any under 50 cm⁻¹ is raised to that. Estimated vibrations come from a rule of ours, which turns a gas's rigid motions into soft vibrations and is fitted to calculated ones, so their prefactors are only typical ones. On 919 calculated states, most of them outside that fit, it misses the free energy's thermal part by 12% on average (about 13-fold in a rate at 280 °C), and by far more with bulky ligands, so it's shifted to match a like calculated state where there is one. Every site is taken to cover 0.2 nm², to match the calculated one, to ignore its neighbours and to trap each molecule that strikes it while it's empty. Desorption follows from that by detailed balance. “At once” marks a constant over kT/h, about 10¹³ s⁻¹, where this theory fails and no spread is given. A reaction's rate is how fast an unreacted site is converted for good, if that were its only reaction. A product can fall back until its by-product leaves, or until a further step uses it up, which is assumed to take a second. Only the time that a site spends unreacted is counted, so a rate can exceed that step's. The rate includes the wait for a molecule, so it can't exceed the collisions, and methods that all reach that limit may still differ on the barrier. Tunnelling, other conformers and a weakly bound molecule's free gliding are left out, so the spread isn't the whole error. These are single steps on an ideal face, and not rates of growth."}, "known_errors": ["This method's transition states missed our check against measurements: r²SCAN+rVV10 put 18 of 19, mostly of small molecules on silicon and metals, lower against the gas than experiments do, and was off by 0.38 eV on average (76% of their mean size, or 3.7 decades in a rate at 250 °C), and rev-vdW-DF2 by 0.30 eV (59%). A second check judged r²SCAN+rVV10's mean errors by pass marks that we fixed beforehand. Its measurements are mostly of small molecules, and its desorptions mostly of weakly bound ones, near 200 K. The 55 free-energy barriers to desorption from metals were 22% off, mostly too high, which passes, but is no better than guessing one value for all (rev-vdW-DF2 was 30% off, mostly too low, and misses). Without Au and Ag r²SCAN+rVV10's error is 32%, which would miss. The 31 on bare oxides and graphite were 18% off, which passes (rev-vdW-DF2 was 29% off, and misses). The 20 prefactors of desorption were 1.5 decades off, mostly too high, which only just passes, but is no better than guessing one value for all. The 16 free-energy barriers to a first reaction on metals were 26% off, mostly too low, which misses (rev-vdW-DF2 was 26% off, mostly too low, and misses). The 14 free-energy barriers to a layer's decomposition on metals were 51% off, mostly too high, which misses, and is no better than guessing one value for all (rev-vdW-DF2 was 50% off, and misses). The worst was four times too high, in a perfect layer that left its fragments no free site, and 3 more layers gave no value. The 10 chances that a precursor reacts at a collision were 4.2 decades off, too high in 8, which misses, and is no better than guessing one value for all (rev-vdW-DF2 was 4.0 decades off, too high in 8, and misses). About half of those references are our estimates from the dose that saturates a face, whereas the calculation is for its best site. The 12 chances that H₂ or CH₄ reacts at a collision with a metal were 1.6 decades off, too high in 12, which passes (rev-vdW-DF2 was 1.0 decades off, too high in 10, and passes). The 43 full layers' densities were 27% off, which misses. On metals the outcome was right for 42 of 43 molecules that react on heating, and 18 of 27 that leave whole, which misses. Another 5 of its slowest cases hadn't ended. No rate was checked for a precursor of Mo, Ru or Hf, on a native oxide, or for any precursor on a layer.", "The layer is one packing in a small periodic cell, on an ideal slab, and a missing molecule repeats in every cell. A real layer has a range of gaps, and boundaries and dirt, and can spread aside to make room. A co-reactant can also change it, as by hydrolysing a silane's remaining ligands. So these numbers don't say whether a real film grows. No barrier in a layer has been checked against a measurement.", "Forty cases on layers were searched again, from another seed and with twice the effort. In r²SCAN+rVV10, 76 bound states moved by 0.06 eV on average (5% of the binding), and three were lower by 0.2 to 0.9 eV. 126 reactions' tops moved by 0.15 eV (13% of their mean distance from the gas's level): 12 were lower by 0.2 to 1.3 eV, and 14 higher by 0.2 to 1.0. So the fastest rate at 250 °C moved over a hundredfold on 17 of 75 faces. Both searches share their potentials and their rules for sites, and can miss the same path.", "Outside the rates, energies are electronic ones, extrapolated to no smearing, with no zero-point, thermal or entropy terms and no spin–orbit coupling. They hold for this slab and coverage, and the slab's size wasn't varied for this case.", "These are calculated steps on ideal slabs, and no forecast of whether or where a film grows, even where the methods agree. A rule that we built on such steps called 22 of 50 published cases of selective deposition rightly (44%), where always saying “no selectivity” gets 25.", "The Al₂O₃ slab isn't in its lowest form. The values here count from the slab as it was prepared, unless they say otherwise."], "doubts": ["This is one patch of 1.1 nm² of one glass, whose sites differ from each other and from other patches'."], "on_the_full_layer": {"the_layer_alone": {"room_above_the_roomiest_site_Å": 3.2, "gap_eV": {"r²SCAN+rVV10": 3.34, "HSE06-D3(BJ)": 4.23}, "band_edges_from_the_vacuum_eV": {"r²SCAN+rVV10": {"highest_filled": -5.26, "lowest_empty": -1.92}, "HSE06-D3(BJ)": {"highest_filled": -5.93, "lowest_empty": -1.69}}, "dipole_e_Å": -0.13}, "binding": {"doubts": ["Some of these results are doubtful; see the notes after them."], "value": {"quantity": "adsorption energy of the whole precursor, which is negative where it binds", "eV": {"r²SCAN+rVV10": -1.5, "HSE06-D3(BJ)": -1.65, "optB88-vdW": -1.45, "rev-vdW-DF2": -1.2}, "agreement": "The slab's 4 methods with dispersion agree on the sign, and span 0.45 eV, or 30% of r²SCAN+rVV10's value."}, "held_by": "bonding of its Mo to the face's O and hydrogen bonding of its O to the face's H", "shortest_distances_Å": {"its O to the face's H": 1.9, "its Mo to the face's O": 2.03}, "height_of_its_Mo_above_the_undisturbed_layer's_highest_heavy_atom_Å": -1.8, "bader_charge_of_the_bound_molecule_e": -0.27, "changes_among_the_surface's_own_bonds": "O69–H107 formed, and O79–H107 parted", "notes_on_the_results": {"doubts": ["A proton of the surface has already moved in the bound state, from which no path was searched, so a barrier from it is an upper limit, and a rate that waits on it a lower one."]}}, "reactions": [{"sort": "exchange of its Cl with the face's O–H", "equation": "O–H* + MoO₂Cl₂ → O–MoO₂Cl* + HCl"}, {"sort": "an attack across the Si–O bond that anchors the inhibitor", "equation": "O–[C₄H₁₂NSi]* + MoO₂Cl₂ → O–MoOCl₂(O[C₄H₁₂NSi])*"}], "rates": {"celsius": [250, 400, 550], "gas_pressure_Pa": 10, "log10_collisions_with_a_site_per_second": [4.2, 4.2, 4.1], "the_whole_molecule": {"vibrations": "estimated", "entropy_of_adsorption_J_per_mol_K_at_400_C_and_1_bar": -189, "desorption": {"log10_prefactor_per_second_at_400_C": 17.8, "arrhenius_activation_energy_eV_at_400_C": {"r²SCAN+rVV10": 1.49, "rev-vdW-DF2": 1.19, "optB88-vdW": 1.44, "HSE06-D3(BJ)": 1.64}, "log10_rate_constant_per_second": {"r²SCAN+rVV10": [3.4, 6.6, 8.6], "rev-vdW-DF2": [6.3, 8.9, 10.5], "optB88-vdW": [3.9, 7.0, 9.0], "HSE06-D3(BJ)": [1.9, 5.5, 7.7], "spread": [4.4, 3.4, 2.8]}}, "log10_share_of_sites_taken_if_it_did_not_react": {"r²SCAN+rVV10": [-0.1, -2.5, -4.5], "rev-vdW-DF2": [-2.1, -4.7, -6.4], "optB88-vdW": [-0.2, -2.9, -4.8], "HSE06-D3(BJ)": [0.0, -1.4, -3.6], "spread": [2.1, 3.3, 2.8]}}, "reactions": [{"equation": "O–H* + MoO₂Cl₂ → O–MoO₂Cl* + HCl"}, {"equation": "O–[C₄H₁₂NSi]* + MoO₂Cl₂ → O–MoOCl₂(O[C₄H₁₂NSi])*, where the inhibitor's group is in square brackets", "note": "By r²SCAN+rVV10 at 400 °C its product mostly falls back, so its rate rests on the assumed further step, and would be higher if that is quicker.", "vibrations": "estimated", "over_its_transition_state_from_the_bound_molecule": {"log10_prefactor_per_second_at_400_C": 13.2, "log10_rate_constant_per_second": {"r²SCAN+rVV10": [-7.5, -2.9, 0.0], "rev-vdW-DF2": [-5.8, -1.6, 1.1], "optB88-vdW": [-6.5, -2.1, 0.7], "HSE06-D3(BJ)": [-9.7, -4.6, -1.4], "spread": [3.9, 3.0, 2.5]}}, "log10_rate_per_site_per_second_if_it_were_the_only_reaction": {"r²SCAN+rVV10": [-7.6, -6.1, -7.5], "rev-vdW-DF2": [-7.8, -7.5, -8.6], "optB88-vdW": [-6.7, -6.0, -7.4], "HSE06-D3(BJ)": [-9.7, -6.2, -7.2], "spread": [3.0, 1.5, 1.4]}}]}}, "on_the_layer_with_one_molecule_missing": {"the_layer_alone": {"room_above_the_roomiest_site_Å": 4.9, "gap_eV": {"r²SCAN+rVV10": 3.9, "HSE06-D3(BJ)": 4.78}, "band_edges_from_the_vacuum_eV": {"r²SCAN+rVV10": {"highest_filled": -5.75, "lowest_empty": -1.85}, "HSE06-D3(BJ)": {"highest_filled": -6.41, "lowest_empty": -1.63}}, "dipole_e_Å": -0.07}, "binding": {"doubts": ["Some of these results are doubtful; see the notes after them."], "value": {"quantity": "adsorption energy of the whole precursor, which is negative where it binds", "eV": {"r²SCAN+rVV10": -1.45, "HSE06-D3(BJ)": -1.54, "optB88-vdW": -1.39, "rev-vdW-DF2": -1.23, "ωB97M-V": -1.4}, "agreement": "The slab's 5 methods with dispersion agree on the sign, and span 0.31 eV, or 21% of r²SCAN+rVV10's value."}, "held_by": "bonding of its Mo to the face's O, hydrogen bonding of its O to the face's H and hydrogen bonding of its Cl to the face's H", "shortest_distances_Å": {"its Cl to the face's H": 2.38, "its O to the face's H": 2.0, "its Mo to the face's O": 2.15}, "height_of_its_Mo_above_the_undisturbed_layer's_highest_heavy_atom_Å": -0.3, "bader_charge_of_the_bound_molecule_e": -0.15, "changes_among_the_surface's_own_bonds": "O69–H108 formed, and O79–H108 parted", "notes_on_the_results": {"doubts": ["A proton of the surface has already moved in the bound state, from which no path was searched, so a barrier from it is an upper limit, and a rate that waits on it a lower one."]}}, "reactions": [{"sort": "exchange of its Cl with the face's O–H", "equation": "O–H* + MoO₂Cl₂ → O–MoO₂Cl* + HCl", "outcome": "DFT converged a saddle, which in the learned potential leads from the whole precursor to the products. On the way in between the inhibitors, the potential found no hump that lay above both its own top of the reaction and a level 1.1 eV under the gas.", "values": [{"quantity": "energy of the saddle, from the layer and the gas apart", "eV": {"r²SCAN+rVV10": -0.75, "HSE06-D3(BJ)": -0.85, "optB88-vdW": -0.74, "rev-vdW-DF2": -0.59, "ωB97M-V": -0.59}, "agreement": "The slab's 5 methods with dispersion agree on the sign, and span 0.26 eV, or 35% of r²SCAN+rVV10's value."}, {"quantity": "barrier, from the bound precursor to the saddle", "eV": {"r²SCAN+rVV10": 0.7, "HSE06-D3(BJ)": 0.69, "optB88-vdW": 0.65, "rev-vdW-DF2": 0.65, "ωB97M-V": 0.81}, "agreement": "The slab's 5 methods with dispersion span 0.16 eV, or 23% of r²SCAN+rVV10's value."}, {"quantity": "reaction energy with all the products on the surface, from the layer and the gas apart", "eV": {"r²SCAN+rVV10": -1.28, "HSE06-D3(BJ)": -1.43, "optB88-vdW": -1.32, "rev-vdW-DF2": -1.14, "ωB97M-V": -1.24}, "agreement": "The slab's 5 methods with dispersion agree on the sign, and span 0.29 eV, or 23% of r²SCAN+rVV10's value."}, {"quantity": "reaction energy with its last product in the gas, from the layer and the gas apart", "eV": {"r²SCAN+rVV10": -0.79, "HSE06-D3(BJ)": -0.93, "optB88-vdW": -0.8, "rev-vdW-DF2": -0.69, "ωB97M-V": -0.79}, "agreement": "The slab's 5 methods with dispersion agree on the sign, and span 0.24 eV, or 30% of r²SCAN+rVV10's value."}], "states": [{"state": "the reaction's top", "energy_eV": -0.75, "lengths_Å": {"H107–Cl132": 1.5, "Mo129–O106": 1.91, "O106–H107": 1.26, "Mo129–Cl132": 2.96}, "height_of_its_Mo_above_the_undisturbed_layer's_highest_heavy_atom_Å": -0.5, "other_changes_among_the_surface's_own_bonds": "O69–H108 formed, and O79–H108 parted", "bonded_neighbours_Å": {"O106": "Al75 1.81, Mo129 1.91", "H107": "Cl132 1.50", "Mo129": "O131 1.68, O130 1.69, O106 1.91, Cl133 2.27, Cl132 2.96", "Cl132": "H107 1.50, Mo129 2.96"}, "bader_charges_e": {"O106": -1.3, "H107": 0.52, "Mo129": 2.57, "Cl132": -0.59}, "gap_eV": {"r²SCAN+rVV10": 2.51, "HSE06-D3(BJ)": 3.49}, "dipole_e_Å": -0.67}, {"state": "the products on the surface", "energy_eV": -1.28, "lengths_Å": {"H107–Cl132": 1.31, "Mo129–O106": 1.8, "O106–H107": 3.58, "Mo129–Cl132": 4.17}, "height_of_its_Mo_above_the_undisturbed_layer's_highest_heavy_atom_Å": -0.6, "other_changes_among_the_surface's_own_bonds": "O69–H108 formed, and O79–H108 parted", "bonded_neighbours_Å": {"O106": "Al75 1.79, Mo129 1.80", "H107": "Cl132 1.31", "Mo129": "O131 1.70, O130 1.71, O106 1.80, Cl133 2.27", "Cl132": "H107 1.31"}, "bader_charges_e": {"O106": -1.23, "H107": 0.38, "Mo129": 2.59, "Cl132": -0.42}, "gap_eV": {"r²SCAN+rVV10": 2.92, "HSE06-D3(BJ)": 3.88}, "dipole_e_Å": -0.67}, {"state": "the surface without what leaves", "energy_eV": -0.79, "lengths_Å": {"Mo129–O106": 1.8}, "height_of_its_Mo_above_the_undisturbed_layer's_highest_heavy_atom_Å": -0.6, "other_changes_among_the_surface's_own_bonds": "O69–H108 formed, and O79–H108 parted", "bonded_neighbours_Å": {"O106": "Mo129 1.80, Al75 1.80", "Mo129": "O131 1.70, O130 1.71, O106 1.80, Cl133 2.27"}, "bader_charges_e": {"O106": -1.22, "Mo129": 2.59}, "gap_eV": {"r²SCAN+rVV10": 2.81, "HSE06-D3(BJ)": 3.77}, "dipole_e_Å": -0.51}], "positions_Å": {"the reaction's top": "Al75 9.18 2.49 15.66; O106 10.18 2.61 17.17; H107 10.55 3.76 17.51; Mo129 9.80 2.08 18.97; O130 9.62 0.41 18.77; O131 8.28 2.65 19.39; Cl132 10.90 4.80 18.53; Cl133 11.18 2.19 20.77"}}, {"sort": "an attack across the Si–O bond that anchors the inhibitor", "equation": "O–[C₄H₁₂NSi]* + MoO₂Cl₂ → O–MoOCl₂(O[C₄H₁₂NSi])*"}], "rates": {"celsius": [250, 400, 550], "gas_pressure_Pa": 10, "log10_collisions_with_a_site_per_second": [4.2, 4.2, 4.1], "the_whole_molecule": {"vibrations": "estimated", "entropy_of_adsorption_J_per_mol_K_at_400_C_and_1_bar": -187, "desorption": {"log10_prefactor_per_second_at_400_C": 17.7, "arrhenius_activation_energy_eV_at_400_C": {"r²SCAN+rVV10": 1.42, "rev-vdW-DF2": 1.21, "optB88-vdW": 1.36, "HSE06-D3(BJ)": 1.52, "ωB97M-V": 1.38}, "log10_rate_constant_per_second": {"r²SCAN+rVV10": [4.0, 7.1, 9.0], "rev-vdW-DF2": [6.1, 8.7, 10.3], "optB88-vdW": [4.6, 7.6, 9.4], "HSE06-D3(BJ)": [3.1, 6.4, 8.4], "ωB97M-V": [4.4, 7.4, 9.3], "spread": [3.0, 2.3, 1.9]}}, "log10_share_of_sites_taken_if_it_did_not_react": {"r²SCAN+rVV10": [-0.2, -2.9, -4.9], "rev-vdW-DF2": [-1.9, -4.5, -6.2], "optB88-vdW": [-0.5, -3.4, -5.3], "HSE06-D3(BJ)": [0.0, -2.2, -4.3], "ωB97M-V": [-0.4, -3.3, -5.2], "spread": [1.9, 2.3, 1.9]}}, "reactions": [{"equation": "O–H* + MoO₂Cl₂ → O–MoO₂Cl* + HCl", "vibrations": "calculated and estimated", "over_its_transition_state_from_the_bound_molecule": {"log10_prefactor_per_second_at_400_C": 13.2, "arrhenius_activation_energy_eV_at_400_C": {"r²SCAN+rVV10": 0.7, "rev-vdW-DF2": 0.65, "optB88-vdW": 0.65, "HSE06-D3(BJ)": 0.7, "ωB97M-V": 0.82}, "log10_rate_constant_per_second": {"r²SCAN+rVV10": [6.5, 8.0, 8.9], "rev-vdW-DF2": [7.0, 8.4, 9.3], "optB88-vdW": [7.0, 8.3, 9.2], "HSE06-D3(BJ)": [6.5, 8.0, 9.0], "ωB97M-V": [5.4, 7.1, 8.2], "spread": [1.6, 1.3, 1.1]}}, "log10_reverse_rate_constant_per_second": {"r²SCAN+rVV10": [7.7, 8.9, 9.7], "rev-vdW-DF2": [7.5, 8.7, 9.6], "optB88-vdW": [7.1, 8.5, 9.4], "HSE06-D3(BJ)": [7.2, 8.5, 9.4], "ωB97M-V": [6.5, 8.0, 9.0], "spread": [1.2, 0.9, 0.7]}, "desorption_of_its_by_product": {"log10_prefactor_per_second_at_400_C": 15.5, "arrhenius_activation_energy_eV_at_400_C": {"r²SCAN+rVV10": 0.45, "rev-vdW-DF2": 0.41, "optB88-vdW": 0.49, "HSE06-D3(BJ)": 0.46, "ωB97M-V": 0.41}, "log10_rate_constant_per_second": {"r²SCAN+rVV10": [11.2, 12.2, 12.8], "rev-vdW-DF2": [11.5, 12.4, 13.0], "optB88-vdW": [10.8, 11.8, 12.5], "HSE06-D3(BJ)": [11.0, 12.0, 12.7], "ωB97M-V": [11.6, 12.5, 13.0], "spread": [0.8, 0.7, 0.5]}}, "log10_chance_that_a_colliding_molecule_reacts_before_it_leaves": {"r²SCAN+rVV10": [0.0, -0.1, -0.3], "rev-vdW-DF2": [-0.1, -0.5, -1.1], "optB88-vdW": [0.0, -0.1, -0.4], "HSE06-D3(BJ)": [0.0, 0.0, -0.1], "ωB97M-V": [0.0, -0.5, -1.1], "spread": [0.1, 0.5, 1.0]}, "log10_rate_per_site_per_second_if_it_were_the_only_reaction": {"r²SCAN+rVV10": [4.2, 4.1, 3.8], "rev-vdW-DF2": [4.2, 3.7, 3.0], "optB88-vdW": [4.2, 4.1, 3.7], "HSE06-D3(BJ)": [4.2, 4.1, 4.0], "ωB97M-V": [4.1, 3.7, 3.0], "spread": [0.1, 0.4, 1.0]}}, {"equation": "O–[C₄H₁₂NSi]* + MoO₂Cl₂ → O–MoOCl₂(O[C₄H₁₂NSi])*, where the inhibitor's group is in square brackets", "note": "By r²SCAN+rVV10 at 250 °C its product mostly falls back, so its rate rests on the assumed further step, and would be higher if that is quicker.", "vibrations": "estimated", "over_its_transition_state_from_the_bound_molecule": {"log10_prefactor_per_second_at_400_C": 13.2, "log10_rate_constant_per_second": {"r²SCAN+rVV10": [1.5, 4.1, 5.8], "rev-vdW-DF2": [1.8, 4.4, 6.0], "optB88-vdW": [2.6, 5.0, 6.5], "HSE06-D3(BJ)": [0.3, 3.1, 5.0], "ωB97M-V": [1.3, 4.0, 5.7], "spread": [2.3, 1.9, 1.5]}}, "log10_rate_per_site_per_second_if_it_were_the_only_reaction": {"r²SCAN+rVV10": [-3.8, -5.7, -7.2], "rev-vdW-DF2": [-5.4, -7.3, -8.5], "optB88-vdW": [-3.4, -5.6, -7.1], "HSE06-D3(BJ)": [-4.1, -5.4, -6.9], "ωB97M-V": [-3.9, -6.0, -7.4], "spread": [2.0, 1.9, 1.6]}}]}}, "run_times": ["annealing of the layer with the learned potential PET-MAD and D3(BJ), 2 runs (128 to 145 atoms): 451 to 628 s each on 16 vCPUs (AMD EPYC, Intel Xeon).", "search for the precursor's poses on the layer with the learned potential PET-MAD and D3(BJ), 2 runs (133 to 150 atoms): 1,045 to 1,221 s each on 16 vCPUs (AMD EPYC).", "search for the precursor's reaction in the layer with the learned potential PET-MAD and D3(BJ), 4 runs (133 to 150 atoms): 1,940 to 5,528 s each on 16 vCPUs (AMD EPYC, Intel Xeon).", "r²SCAN+rVV10 relaxation of a molecule in the DFT code, with the learned potential PET-MAD choosing the steps, 2 runs (2 to 5 atoms): 15 to 22 s each on 8 vCPUs (AMD EPYC).", "r²SCAN+rVV10 single point of a molecule in the DFT code, with a search for lower electronic states, 2 runs (2 to 5 atoms): 16 to 33 s each on 8 vCPUs (AMD EPYC).", "r²SCAN+rVV10 relaxation, with the learned potential PET-MAD choosing the steps, 19 runs (128 to 150 atoms): 29 to 124 s each on 16 vCPUs (AMD EPYC, Intel Xeon).", "anneals by molecular dynamics, and relaxations with a learned potential, and not DFT, 8 runs (133 to 150 atoms): 45 to 144 s each on one shared H100.", "r²SCAN+rVV10 single point, with a search for lower electronic states, 14 runs (128 to 150 atoms): 59 to 169 s each on 16 vCPUs (AMD EPYC).", "r²SCAN+rVV10 search for a saddle in the DFT code, with the learned potential PET-MAD choosing the steps, 5 runs (133 to 150 atoms): 88 to 195 s each on 16 vCPUs (AMD EPYC, Intel Xeon).", "rev-vdW-DF2 single point, with a search for lower electronic states, 2 runs (128 to 145 atoms): 54 to 61 s each on 16 vCPUs (AMD EPYC).", "optB88-vdW single point, with a search for lower electronic states, 2 runs (128 to 145 atoms): 51 s each on 16 vCPUs (AMD EPYC, Intel Xeon).", "HSE06-D3(BJ) single point, with a search for lower electronic states, 2 runs (128 to 145 atoms): 14 to 15 s each on one H200.", "rev-vdW-DF2 single point of a molecule in the DFT code, with a search for lower electronic states, 2 runs (2 to 5 atoms): 15 to 16 s each on 8 vCPUs (AMD EPYC).", "optB88-vdW single point of a molecule in the DFT code, with a search for lower electronic states, 2 runs (2 to 5 atoms): 11 to 15 s each on 8 vCPUs (AMD EPYC).", "HSE06-D3(BJ) single point of a molecule in the DFT code, with a search for lower electronic states, 2 runs (2 to 5 atoms): 14 to 23 s each on 8 vCPUs (AMD EPYC).", "rev-vdW-DF2 single points on 6 structures in the DFT code, with a search for lower electronic states, 2 runs (133 to 150 atoms): 251 to 300 s each on 16 vCPUs (AMD EPYC).", "optB88-vdW single points on 6 structures in the DFT code, with a search for lower electronic states, 2 runs (133 to 150 atoms): 314 to 336 s each on 16 vCPUs (AMD EPYC).", "HSE06-D3(BJ) single points on 6 structures in the DFT code, with a search for lower electronic states, 2 runs (133 to 150 atoms): 81 to 92 s each on one H200.", "r²SCAN+rVV10 force constants by finite differences in the DFT code, 4 runs (128 to 150 atoms): 272 to 954 s each on 16 vCPUs (AMD EPYC).", "r²SCAN+rVV10 force constants by finite differences in the DFT code (5 atoms): 143 s on 8 vCPUs (AMD EPYC).", "ωB97M-V single point, with a search for lower electronic states (128 atoms): 28 s on one H200.", "ωB97M-V single point of a molecule in the DFT code, with a search for lower electronic states, 2 runs (2 to 5 atoms): 35 to 38 s each on 8 vCPUs (AMD EPYC).", "ωB97M-V single points on 6 structures in the DFT code, with a search for lower electronic states (133 atoms): 153 s on one H200."]}